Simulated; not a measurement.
{"formula": "CoGaF5", "space_group": "C2/c", "property": "orbital make-up of the electronic states", "method": {"name": "r²SCAN+U (U = 2.3 eV on Co), with Löwdin's projections of the states", "program": "our DFT code", "known_error": "In our tests on eleven compounds of Cr to Ni, VASP's U, which acts on other orbitals than our DFT code's, gave the d states 1 to 9 points more of the valence edge, in one made the lowest empty state another band's, and moved the d states' centre up by up to 0.4 eV and the anion's p down by up to 0.6 in the five where those were compared, while another choice of orbitals often changes a share by 10 to 60% of itself."}, "notes": ["Our DFT code projects the states on free atoms' orbitals, made orthogonal by Löwdin's method, and our own script averages over energy, so counts and shares are approximate.", "A shell's centre is the mean energy of the middle 80% of its filled states, over all its element's atoms, and its marks are the means around their 10% and 90% points. Its count includes its share of the bonds, so a formally empty shell has one too.", "What a shell has below the lowest energy that is counted, as in the 2s bands of N, O and F, is left out, so its count can be short.", "Energies are from the valence-band top, and states are counted down to −12 eV, or −17 for Ga 4s. A shell may have gaps between its marks, so its centre is a mean and needn't be a level. Weight in a distant band can pull a mark far out, and the centre too.", "The U lowers the filled states of the shell that it acts on and raises the empty ones, so these figures depend on its size.", "The shares of the highest filled and the lowest empty state are means over any states that are degenerate with them. Those within 0.3 eV can differ, since a flatter band nearby can outweigh that state.", "The rest of the states lies in shells that aren't named, such as most elements' outer s, or in no orbital, as between the atoms. At the lowest empty state it is so large that the named shells are a poor description. Most metals' empty p shells aren't projected on, so their neighbours' counts and shares take in part of that weight.", "The remaining notes are on the crystal's structure and ground state.", "In our tests on five chlorides and bromides, the gap in r²SCAN with a U was up to 1.5 eV too narrow. We have tested no fluoride, whose gap may be several eV too narrow.", "r²SCAN+U can choose the wrong magnetic order, or give one to a crystal that really has none."], "caution": "The crystal's structure or ground state is in some doubt; see the notes after the results.", "structure": {"cell": {"a": 8.36, "b": 6.108, "c": 7.324, "beta": 115.33}, "sites": [["Co", "4e", 0, 0.4692, 0.25], ["Ga", "4a", 0, 0, 0], ["F", "4e", 0, 0.0989, 0.25], ["F", "8f", 0.034, 0.2984, 0.9654], ["F", "8f", 0.2413, 0.0507, 0.6317]], "relaxed_in": "r²SCAN+U (U = 2.3 eV on Co)", "starting_structure": "a calculated one from the Alexandria database"}, "values": {"filled_shells": {"Co 3d": {"electrons_per_atom": 7.1, "centre_eV": -2.14, "lower_mark_eV": -5.0, "upper_mark_eV": -0.1}, "Ga 4s": {"electrons_per_atom": 0.4, "centre_eV": -7.43, "lower_mark_eV": -8.0, "upper_mark_eV": -5.0}, "Ga 4p": {"electrons_per_atom": 0.5, "centre_eV": -5.18, "lower_mark_eV": -6.6, "upper_mark_eV": -3.0}, "F 2p": {"electrons_per_atom": 5.6, "centre_eV": -3.69, "lower_mark_eV": -6.1, "upper_mark_eV": -2.1}}, "shares_within_0.3_eV_of_the_valence_band_top_percent": {"Co 3d": 85, "F 2p": 14}, "shares_within_0.3_eV_of_the_conduction_band_bottom_percent": {"Co 3d": 94, "F 2p": 3, "Ga 4s": 1, "the rest": 2}, "shares_of_the_highest_filled_state_percent": {"Co 3d": 82, "F 2p": 18}, "shares_of_the_lowest_empty_state_percent": {"Ga 4s": 32, "Co 3d": 12, "F 2p": 3, "the rest": 54}}, "ground_state": {"method": "r²SCAN+U", "program": "our DFT code", "energy_above_hull_meV_per_atom": 57, "magnetic_order": "antiferromagnetic"}, "notes_on_the_results": {"notes": ["The remaining notes are on the crystal's structure and ground state.", "The electrons with a U may settle in several states, and this is the lowest that a search found in this cell."]}, "run_times": {"this_property": ["Our DFT code, r²SCAN+U single point with density of states (14 atoms, 144 k-points, 1,296-point k-mesh for the density of states, spin-polarised): 1.7 min on 16 vCPUs (AMD EPYC)."]}}